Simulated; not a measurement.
{"formula": "Bi25FeO40", "space_group": "P23", "property": "band gap and magnetic moments under pressure", "method": {"name": "r²SCAN+U (U = 2.5 eV on Fe), from cells of slightly less and more volume with the shape and atoms relaxed, at 0 K", "program": "dft", "known_error": "In our tests of r²SCAN on nine mostly stiff crystals without moments, the gap's dE/d ln V was on average 1.0 eV from the measured one and its dE/dP 7 meV per GPa, though a soft crystal's error per GPa can be many times that, and those tests say nothing of a magnet's slopes."}, "notes": ["The slopes leave out spin–orbit coupling, which can change them.", "The remaining notes are on the crystal's structure and ground state.", "In our tests on oxides, the gap in r²SCAN with a U missed measured ones by 0.5 eV on average, and was about as often too wide as too narrow.", "r²SCAN+U can choose the wrong magnetic order, or give one to a crystal that really has none."], "caution": "Some of these results are doubtful; see the notes after them.", "structure": {"cell": {"a": 10.254}, "sites": [["Bi", "1a", 0, 0, 0], ["Bi", "12j", 0.0165, 0.1799, 0.3239], ["Bi", "12j", 0.1849, 0.4857, 0.6733], ["Fe", "1b", 0.5, 0.5, 0.5], ["O", "4e", 0.1854, 0.1854, 0.1854], ["O", "4e", 0.3926, 0.3926, 0.3926], ["O", "4e", 0.6925, 0.6925, 0.6925], ["O", "4e", 0.8875, 0.8875, 0.8875], ["O", "12j", 0.0113, 0.3676, 0.7428], ["O", "12j", 0.1356, 0.2493, 0.4873]], "relaxed_in": "r²SCAN+U (U = 2.5 eV on Fe)", "starting_structure": "a calculated one from the Materials Project"}, "values": {"gap_slope_with_pressure_meV_per_GPa": -4.6, "gap_slope_with_log_volume_eV": 0.28, "least_direct_gap_slope_with_log_volume_eV": null, "log_moment_slope_with_log_volume": 0.01, "hydrostatic_bulk_modulus_GPa": 59.8}, "ground_state": {"method": "r²SCAN+U", "program": "dft", "energy_above_hull_meV_per_atom": 12, "band_gap_eV": 1.3, "band_gap_with_spin_orbit_eV": 1.36, "magnetic_order": "ferromagnetic", "kind_of_order_is_decided_in_this_method": false}, "notes_on_the_results": {"notes": ["With 2% less and more volume (steps of 0.02 in ln V), and the shape and atoms relaxed, in the same magnetic order, the pressure changes by +1.26 and −1.13 GPa, which is a bulk modulus of 59.8 GPa.", "The r²SCAN+U gap changes by −8 meV when squeezed and by +3 meV when stretched, so dE/d ln V is 0.28 eV and dE/dP is −4.6 meV per GPa. The two sides differ, so that slope is rough.", "The least direct gap is given no slope, since the cell folds the bands of a smaller one.", "The integral of the spin density's size, which is 0.08 μB per atom, changes by −0.03% when squeezed and by +0.03% when stretched, so d ln m/d ln V is 0.01. The net moment doesn't change.", "Its elastic constants didn't settle whether the structure is mechanically stable, and these results are for it with its symmetry kept.", "A slope of under 1 eV in the volume is within the method's error, so even its sign is unsure.", "The remaining notes are on the crystal's structure and ground state.", "The magnetic order is undecided, since the lowest states are too close to rank with confidence. The spins lie 10.3 Å or more apart and hardly couple, so they would be paramagnetic at all but the lowest temperatures."]}, "run_times": {"this_property": ["r²SCAN+U relaxation in a fixed cell, 3 runs (66 atoms, 54 k-points, spin-polarised): from 2.6 min (1 step) to 11 min (6 steps) on 16 vCPUs (Intel Xeon), summing to 21 min.", "r²SCAN+U single point with band energies, 3 runs (66 atoms, 54 k-points, bands at 25 k-points, spin-polarised): 4.3 to 4.7 min each on 16 vCPUs (Intel Xeon), summing to 14 min.", "Together these used 9.2 vCPU-hours."]}}